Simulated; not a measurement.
{"formula": "CePdGa3", "space_group": "Cmcm", "property": "relaxed structure and formation energy", "method": {"name": "r²SCAN", "program": "dft", "known_error": "On alloys and other crystals with few anions or none in our tests, it missed measured formation enthalpies by 0.05 eV per atom and volumes by 1.5% on average."}, "notes": ["A learned potential took the relaxation's first steps, and DFT finished it. No distortion of lower symmetry was looked for, except any that an order of spins or orbitals brings, so the crystal may be unstable against one.", "The hull is built from a list of measured and predicted phases of these elements, in the same method. Most of those were relaxed by a learned potential and then loosely by DFT, which in a few left the potential's cell as it was.", "In our tests the cohesive energies of 22 transition metals missed by 0.4 eV per atom on average, and a compound carries its elements' errors in proportion.", "The states at the Fermi level are averaged over about 0.1 eV.", "A label such as Ga1 counts that element's sites, in the structure's order.", "r²SCAN leaves the 4f electron of trivalent Ce at the Fermi level, which can make an insulator a metal. A partly filled 4f shell has several states in r²SCAN, and a calculation can end in one that is up to 0.1 eV per atom above the lowest.", "r²SCAN can give a metal moments that are too large, or that the real one lacks, and can choose the wrong order.", "The moment on Ce is the spin alone, without the orbital moment, which opposes the spin and is usually larger."], "values": {"formation_energy_eV_per_atom": -0.773, "energy_above_hull_meV_per_atom": 0, "cohesive_energy_eV_per_atom": 4.09, "band_gap_eV": 0.0, "states_at_fermi_level_per_eV_per_atom": 0.44, "unenhanced_sommerfeld_coefficient_mJ_per_K2_per_mol_of_atoms": 1.05, "density_g_per_cm3": 7.83, "volume_Å3_per_atom": 19.33, "magnetic_order": "antiferromagnetic", "kind_of_order_is_decided_in_this_method": true, "net_moment_μB_per_formula_unit": 0.0, "dimensions_of_bonding": 3, "is_polar": false, "nearest_neighbours_Å": {"Pd–Ga": 2.49, "Ce–Ga": 3.13}, "neighbours": {"Ce": "12 Ga at 3.13 to 3.42 Å and 5 Pd (2 at 3.26, 1 at 3.35 and 2 at 3.67 Å)", "Pd": "5 Ga (1 at 2.49 and 4 at 2.54 Å), 5 Ce (2 at 3.26, 1 at 3.35 and 2 at 3.67 Å) and 2 Pd at 3.52 Å", "Ga1": "1 Pd at 2.49 Å, 4 Ga at 2.62 Å and 4 Ce (2 at 3.13 and 2 at 3.28 Å)", "Ga2": "2 Pd at 2.54 Å, 5 Ga (2 at 2.62, 1 at 2.75 and 2 at 2.94 Å) and 4 Ce (2 at 3.34 and 2 at 3.42 Å)"}, "lowest_mixture_of_other_formulas": [{"formula": "Ce2PdGa6", "space_group": "Fm-3m", "share_of_atoms": 0.6, "formation_energy_eV_per_atom": -0.697, "structure_is_by_analogy": true}, {"formula": "Ce2Pd3Ga5", "space_group": "Ibam", "share_of_atoms": 0.333, "formation_energy_eV_per_atom": -0.815, "structure_is_from": "OQMD"}, {"formula": "PdGa", "space_group": "P2_13", "share_of_atoms": 0.067, "formation_energy_eV_per_atom": -0.656, "structure_is_from": "the Materials Project"}], "energy_above_that_mixture_meV_per_atom": -40}, "structure": {"cell": {"a": 6.401, "b": 10.289, "c": 5.871}, "sites": [["Ce", "4c", 0, 0.2316, 0.25], ["Pd", "4c", 0, 0.9055, 0.25], ["Ga", "4c", 0, 0.6634, 0.25], ["Ga", "8e", 0.2854, 0, 0]], "relaxed_in": "r²SCAN", "before_relaxation": {"source": "a calculated one from the Materials Project", "space_group": "Cmcm", "cell": {"a": 6.384, "b": 10.319, "c": 5.851}, "sites": [["Ce", "4c", 0, 0.2315, 0.25], ["Pd", "4c", 0, 0.9048, 0.25], ["Ga", "4c", 0, 0.6637, 0.25], ["Ga", "8e", 0.2857, 0, 0]]}}, "measured": ["The measured magnetic order is antiferromagnetic, by magnetic susceptibility, at low temperature (Seidel et al., Zeitschrift für Naturforschung B, 2014).", "The measured Néel temperature is 5.1 ± 0.5 K, by magnetic susceptibility (Seidel et al., Zeitschrift für Naturforschung B, 2014).", "A real order can be non-collinear, or repeat over a longer distance than any of the few arrangements that are calculated."], "notes_on_the_results": {"notes": ["The formation energy is relative to fcc Ce, fcc Pd (ferromagnetic in r²SCAN, unlike the real metal; the moments lower it by about 10 meV per atom) and α-Ga.", "Learned potentials relaxed some other structures of this formula and put them higher, and DFT didn't calculate them. The nearest is in space group I-4m2, and is estimated to lie about 60 meV per atom higher.", "The relaxed crystal is itself among the listed phases, one from the Materials Project, and the Materials Project or the COD lists a sample in its space group."]}, "run_times": {"relaxation_and_ground_state": ["The learned potential PET-MAD, first guess at the structure, which DFT may not use (10 atoms): 14 s on 4 vCPUs (AMD EPYC).", "r²SCAN single point, 7 runs (10 atoms): from 44 s (48 k-points, spin-polarised) to 2.6 min (240 k-points, spin-polarised, light settings) on 4 vCPUs (AMD EPYC), summing to 12 min.", "r²SCAN single point, 13 runs (spin-polarised): from 34 s (10 atoms, 288 k-points, light settings) to 5.5 min (20 atoms, 144 k-points, light settings) on 16 vCPUs (AMD EPYC), summing to 29 min.", "r²SCAN relaxation, 6 runs (spin-polarised): from 99 s (10 atoms, 448 k-points, 3 steps) to 22 min (20 atoms, 240 k-points, 3 steps) on 16 vCPUs (AMD EPYC), summing to 46 min.", "r²SCAN single point with band energies (20 atoms, 240 k-points, bands at 185 k-points, spin-polarised): 3.6 min on 16 vCPUs (AMD EPYC).", "Together these used 22 vCPU-hours."]}}